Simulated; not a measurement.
{"material": "amorphous Si₈₆B₁₄ oxynitride with 79% N", "nominal_atomic_percent": {"B": 5.87, "N": 45.86, "O": 12.19, "Si": 36.08}, "how_its_cells_were_made": "The learned potential PET-MAD-S 1.6 cooled 6 melts of about 99 atoms (starting temperature 4000 to 4200 K) at 110 to 120 K/ps, with its pressure corrected to DFT's, to 45% of their starting temperature, and then to 300 K in a few ps. VASP, in r²SCAN+rVV10 without spin, then relaxed each glass's atoms and volume at 0 K. Springs kept the hot anions from pairing. So fast a quench leaves more disorder than a real glass has, and the composition may really crystallise or unmix.", "cell": "Number 6 of 6. One cell's values scatter about the glass's.", "atoms_in_the_cell": {"B": 6, "N": 44, "O": 13, "Si": 35}, "structure": {"method": "A learned potential's quench, last relaxed in r²SCAN+rVV10 by our DFT code.", "cubic_cell_side_angstrom": 10.15, "positions_angstrom": {"B": [[7.9, 4.14, 0.66], [2.07, 6.12, 2.59], [3.33, 5.24, 4.62], [2.37, 3.81, 3.13], [8.34, 9.63, 7.98], [8.09, 5.01, 7.94]], "N": [[9.18, 6.66, 2.33], [2.26, 1.44, 5.79], [3.78, 5.86, 3.29], [2.67, 3.95, 4.55], [7.44, 2.69, 0.44], [8.96, 0.08, 6.78], [8.45, 6.37, 7.69], [2.25, 3.7, 0.05], [4.48, 0.92, 4.23], [7.36, 5.46, 0.5], [3.49, 5.99, 5.81], [3.74, 8.35, 7.27], [1.32, 4.78, 2.68], [9.1, 10.05, 9.16], [7.24, 9.98, 4.26], [7.65, 8.27, 0.7], [5.75, 3.66, 3.25], [1.48, 7.29, 3.41], [5.77, 0.06, 9.55], [5.83, 1.15, 2.08], [7.18, 3.54, 5.71], [2.26, 6.49, 1.08], [3.36, 2.99, 2.38], [7.25, 8.74, 8.09], [4.1, 8.53, 2.2], [8.22, 7.8, 5.71], [9.0, 3.98, 7.46], [2.55, 9.23, 5.27], [5.41, 7.19, 9.5], [5.08, 8.21, 4.7], [8.67, 4.47, 3.93], [0.28, 9.09, 1.42], [3.13, 5.96, 8.66], [0.25, 1.78, 1.32], [9.12, 4.01, 1.39], [4.45, 1.98, 0.04], [3.2, 8.82, 9.81], [3.72, 0.72, 7.99], [0.48, 2.23, 8.65], [6.14, 6.52, 2.56], [4.83, 4.69, 0.7], [9.98, 9.03, 4.18], [1.84, 4.02, 7.12], [6.69, 4.67, 8.32]], "O": [[2.17, 0.88, 0.32], [4.53, 3.93, 7.07], [5.81, 6.76, 6.75], [6.23, 2.07, 7.79], [0.12, 2.93, 5.4], [9.97, 5.48, 5.64], [8.29, 0.45, 1.59], [1.32, 9.89, 7.81], [0.54, 5.17, 9.18], [8.05, 2.16, 3.15], [2.04, 0.51, 3.0], [0.75, 7.64, 6.33], [5.75, 10.11, 6.43]], "Si": [[5.41, 0.7, 7.81], [9.07, 4.06, 5.66], [2.78, 0.56, 4.47], [4.45, 7.41, 6.07], [3.11, 7.97, 1.09], [3.71, 0.4, 9.67], [8.65, 9.38, 5.23], [5.17, 5.07, 2.4], [6.14, 3.56, 7.12], [3.25, 4.97, 7.21], [9.5, 6.8, 6.36], [1.23, 2.33, 0.0], [1.16, 0.4, 1.68], [7.26, 0.71, 2.86], [6.06, 1.59, 0.41], [4.78, 2.17, 3.07], [7.25, 7.41, 7.04], [7.27, 3.59, 4.03], [5.94, 5.49, 9.68], [0.01, 0.67, 7.98], [8.95, 9.4, 0.56], [3.75, 3.35, 0.71], [2.69, 9.93, 6.92], [2.01, 5.4, 9.88], [9.73, 4.97, 2.68], [1.74, 3.03, 5.72], [3.84, 7.57, 8.74], [0.04, 7.98, 2.79], [7.61, 6.75, 1.6], [1.28, 8.22, 4.88], [4.8, 7.44, 3.21], [5.58, 9.85, 4.85], [0.41, 3.92, 8.08], [6.47, 8.56, 9.6], [8.8, 2.34, 1.52]]}}, "density": {"method": "The volume that VASP's r²SCAN+rVV10 gave after the learned potential's quench.", "known_error": "It was 4% from the measured density (root mean square) in 45 oxide glasses and dense films.", "g_per_cm3": 2.97}, "thermal_conductivity": {"method": "Calculated by the harmonic theory of Allen and Feldman, in r²SCAN+rVV10 without spin, by our plane-wave PAW DFT code. That relaxed the cell's atoms again at its volume, to 0.003 eV/Å, and found its force constants by perturbation theory, at 500 eV and Γ. They were interpolated to 4×4×4 wavevectors, with the long-ranged forces of the Born charges. A mode's diffusivity sums its couplings to the others by the heat flux, and we gave that sum's delta function a Gaussian's standard deviation of 1.9 meV, which is four spacings of the lower half of the modes. The modes have Bose–Einstein statistics, and the structure is frozen at every temperature. Anharmonicity, the long free paths of sound waves, any electrons' heat and a film's interfaces are left out.", "known_error": "It usually reads low, and it failed its check on films. For about 55 bulk oxide glasses at room temperature, it gave a median 0.8 of the measured value, and 0.65 to 1.1 for eight in ten. About a quarter of those were measured as diffusivities, which we multiplied by our own heat capacities. For 19 oxide and nitride films the median was 0.8 too, but that range was 0.5 to 1.6, and it predicted the changes between one laboratory's films no better than assuming none. In–Zn and In–Ga–Zn oxides read 0.45 to 0.75, and no oxide of Hf or Zr could be checked. Other temperatures are nearly unchecked, and the cold values can be much lower still, as Si₃N₄'s was at 100 K.", "cautions": ["Some of these results are doubtful; see the notes after them."], "at_300_k_w_per_m_k": 1.36, "along_x_y_and_z_at_300_k_w_per_m_k": [1.34, 1.39, 1.34], "by_temperature_w_per_m_k": {"100 K": 0.471, "150 K": 0.781, "200 K": 1.03, "250 K": 1.21, "300 K": 1.36, "400 K": 1.55, "500 K": 1.67, "600 K": 1.75}, "notes_on_the_results": {"cautions": ["In this cell, halving or doubling the Gaussian changes the value at 100 K by 15%."]}}, "dielectric_response": {"method": "Perturbation theory in r²SCAN+rVV10 by our DFT code, on a shifted 2×2×2 mesh, with the ions' part from the harmonic modes at Γ. One soft mode can dominate that part in a cell.", "known_error": "These weren't themselves checked against measurements. In 356 oxide cells both constants were a median 2% above those of a method in VASP, whose static constant erred by about 25% against measured oxides. That one was 1.6 to 1.8 times too high for five of nine films with much La or Zr, and only 0.4 to 0.6 of the four highest measured constants, those of Nb₂O₅, SrTa₂O₆, LaLuO₃ and a bismuth borate.", "electronic_dielectric_constant": 3.79, "static_dielectric_constant": 8.19, "mean_born_charges_e": {"B": 2.09, "N": -2.34, "O": -2.03, "Si": 3.34}}, "run_times": ["r²SCAN+rVV10 relaxation, perturbation theory with a field and Allen–Feldman sums in our DFT code (98 atoms): 354 s on 16 vCPUs (AMD EPYC)."]}